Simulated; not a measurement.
{"formula": "TaNb2Ru3", "space_group": "Pmma", "property": "relaxed structure and formation energy", "method": {"name": "r²SCAN", "program": "dft", "known_error": "On alloys and other crystals with few anions or none in our tests, it missed measured formation enthalpies by 0.05 eV per atom and volumes by 1.5% on average. Its competing phases and elements may have used any of our builds. Put on one zero, their energies agreed within 0.13 meV per atom in nine of ten, but about one magnetic run in fifty ended in another state."}, "notes": ["A learned potential took the relaxation's first steps, and DFT finished it. No distortion of lower symmetry was looked for, except any that an order of spins or orbitals brings, so the crystal may be unstable against one.", "The values with spin–orbit coupling rest on a further run, with no atom moved and the spins started along c. All the others leave it out.", "The hull is built from a list of measured and predicted phases of these elements, in the same method. Most of those were relaxed by a learned potential and then loosely by DFT, which in a few left the potential's cell as it was.", "In our tests the cohesive energies of 22 transition metals missed by 0.4 eV per atom on average, and a compound carries its elements' errors in proportion.", "The states at the Fermi level are averaged over about 0.1 eV.", "A label such as Ru1 counts that element's sites, in the structure's order.", "The formation energy is relative to bcc Ta, bcc Nb and hcp Ru.", "Our list of phases has no other structure of this formula, so none was compared."], "caution": "Some of these results are doubtful; see the notes after them.", "values": {"formation_energy_eV_per_atom": -0.349, "energy_above_hull_meV_per_atom": 5, "cohesive_energy_eV_per_atom": 6.97, "band_gap_eV": 0.0, "states_at_fermi_level_per_eV_per_atom": 0.34, "unenhanced_sommerfeld_coefficient_mJ_per_K2_per_mol_of_atoms": 0.8, "density_g_per_cm3": 11.74, "volume_Å3_per_atom": 15.79, "magnetic_order": "antiferromagnetic", "kind_of_order_is_decided_in_this_method": true, "net_moment_μB_per_formula_unit": 0.0, "formation_energy_with_spin_orbit_eV_per_atom": -0.353, "band_gap_with_spin_orbit_eV": 0.0, "states_at_fermi_level_with_spin_orbit_per_eV_per_atom": 0.34, "dimensions_of_bonding": 3, "is_polar": false, "nearest_neighbours_Å": {"Ta–Ru": 2.62, "Nb–Nb": 2.69}, "neighbours": {"Ta": "8 Ru (4 at 2.62, 2 at 2.72 and 2 at 2.75 Å), 2 Ta at 3.06 Å and 4 Nb (2 at 3.26 and 2 at 3.32 Å)", "Nb": "4 Nb (1 at 2.69, 2 at 3.06 and 1 at 3.47 Å), 8 Ru at 2.71 to 2.84 Å and 2 Ta at 3.26 and 3.32 Å", "Ru1": "4 Ta (2 at 2.72 and 2 at 2.75 Å), 4 Nb at 2.83 Å and 6 Ru (2 at 3.06, 2 at 3.09 and 2 at 3.12 Å)", "Ru2": "2 Ta at 2.62 Å, 6 Nb (2 at 2.71, 2 at 2.78 and 2 at 2.84 Å) and 5 Ru (3 at 3.06, 1 at 3.09 and 1 at 3.12 Å)"}, "lowest_mixture_of_other_formulas": [{"formula": "TaNb5Ru6", "space_group": "Immm", "share_of_atoms": 0.8, "formation_energy_eV_per_atom": -0.335, "structure_is_by_analogy": true}, {"formula": "TaRu", "space_group": "P2/m", "share_of_atoms": 0.2, "formation_energy_eV_per_atom": -0.429, "structure_is_from": "our own calculations"}], "energy_above_that_mixture_meV_per_atom": 5}, "structure": {"cell": {"a": 13.656, "b": 3.065, "c": 4.527}, "sites": [["Ta", "2e", 0.25, 0, 0.1813], ["Nb", "4i", 0.0754, 0, 0.6914], ["Ru", "2f", 0.25, 0.5, 0.6775], ["Ru", "4j", 0.0945, 0.5, 0.1824]], "relaxed_in": "r²SCAN", "before_relaxation": {"source": "a calculated one from the Open Quantum Materials Database", "space_group": "Pmma", "cell": {"a": 13.729, "b": 3.081, "c": 4.549}, "sites": [["Ta", "2e", 0.25, 0, 0.1865], ["Nb", "4i", 0.0761, 0, 0.6961], ["Ru", "2f", 0.25, 0.5, 0.6833], ["Ru", "4j", 0.094, 0.5, 0.1881]]}}, "notes_on_the_results": {"notes": ["The relaxed crystal is itself among the listed phases, one from OQMD.", "DFT often gives a metal weak moments that the real one lacks, so this one's may not be real."]}, "run_times": {"relaxation_and_ground_state": ["The learned potential PET-MAD, first guess at the structure, which DFT may not use (12 atoms): 13 s on 4 vCPUs (Intel Xeon).", "r²SCAN single point, 16 runs: from 11 s (12 atoms, 168 k-points, light settings) to 2.2 min (24 atoms, 100 k-points, spin-polarised, light settings) on 4 vCPUs, summing to 16 min.", "r²SCAN single point, 7 runs (spin-polarised, light settings): from 13 s (12 atoms, 168 k-points) to 1.7 min (24 atoms, 84 k-points) on 16 vCPUs, summing to 3.6 min.", "r²SCAN relaxation (12 atoms, 192 k-points, spin-polarised, 7 steps): 2.5 min on 4 vCPUs (Intel Xeon 6975P-C).", "r²SCAN relaxation (24 atoms, 96 k-points, spin-polarised, 6 steps): 5 s on one H100 GPU.", "r²SCAN single point with band energies (24 atoms, 234 k-points, bands at 140 k-points, spin-polarised): 5 s on one H100 GPU.", "r²SCAN single point with density of states (24 atoms, 72 k-points, 576-point k-mesh for the density of states, spin-polarised): 4 s on one H100 GPU.", "r²SCAN+SOC single point with density of states (24 atoms, 72 k-points, 576-point k-mesh for the density of states): 20 min on 16 vCPUs (AMD EPYC).", "Together these used 7.6 vCPU-hours and 14 s of an H100."]}}